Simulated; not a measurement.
{"formula": "BaLaCuTe3", "space_group": "Pnma", "property": "phonon spectrum", "method": {"name": "harmonic phonons by finite displacements in r²SCAN+rVV10", "program": "The DFT code for the forces and phonopy 4.13 for the interpolation, with our own scripts for the force constants and sums", "known_error": "In our tests of r²SCAN on insulators without moments, the highest optical frequency at Γ, without any longitudinal shift, was typically 1.3% from the measured one (91 crystals) and the entropy at 298 K 1.2% (62), with nine in ten within about 6 and 4%, but one soft polar mode was 30% too low."}, "notes": ["The force constants are from frozen waves at 8 distinct wavevectors, on a superlattice that is at least 9 Å across.", "The LO–TO splitting is from Born charges and ε∞ found by perturbation theory with r²SCAN.", "The optical frequencies at Γ are without the shift of the longitudinal modes.", "On a superlattice under 10 Å across the displacements may be off by 5% or more, since it has few of the long waves on which they rest.", "The sums over the modes are given whether or not the crystal survives to each temperature, and leave out anharmonicity and thermal expansion.", "An instability between the calculated wavevectors could be missed, as could a weak one to a uniform strain.", "The Debye temperature is that of a Debye spectrum with the same mean frequency, and can lie far from the usual one, which rests on the sound waves.", "The dispersion's lines are in the reciprocal axes of the conventional cell, and run from Γ up to the wave that doubles the primitive cell. A point with * is interpolated, which is least sure for the lowest branches, and can make a real mode imaginary. At ζ = 0 the longitudinal modes have their shift for that direction. On a superlattice under 10 Å across, a low mode with * can be off by half or more, as one was in our test of HfVGe.", "Wavevectors q are in the reciprocal axes of the conventional cell.", "The values leave out spin–orbit coupling.", "The remaining notes are on the crystal's structure and ground state.", "r²SCAN+rVV10 puts Cu's and Ag's filled d levels too high, so such a compound's gap is typically 0.6 to 1.1 eV too narrow, and can close.", "With spin–orbit coupling a gap in r²SCAN+rVV10 is usually too narrow, so it needn't be nearer the real one than the gap without."], "caution": "The crystal's structure or ground state is in some doubt; see the notes after the results.", "structure": {"cell": {"a": 11.927, "b": 4.52, "c": 14.762}, "sites": [["Ba", "4c", 0.2247, 0.25, 0.0031], ["La", "4c", 0.4854, 0.25, 0.7601], ["Cu", "4c", 0.2602, 0.25, 0.2835], ["Te", "4c", 0.0912, 0.25, 0.3987], ["Te", "4c", 0.2402, 0.25, 0.6806], ["Te", "4c", 0.4447, 0.25, 0.3844]], "relaxed_in": "r²SCAN+rVV10", "starting_structure": "a measured one from the Crystallography Open Database"}, "values": {"has_imaginary_modes": false, "highest_frequency_cm-1": 177, "optical_frequencies_at_gamma_cm-1": [20, 29, 34, 37, 40, 42, 45, 46, 46, 50, 50, 51, 51, 53, 55, 56, 62, 63, 64, 66, 70, 71, 72, 74, 78, 80, 83, 86, 86, 88, 94, 99, 100, 101, 105, 105, 107, 109, 110, 113, 114, 114, 115, 117, 117, 117, 117, 121, 121, 121, 121, 122, 126, 127, 130, 133, 133, 134, 138, 138, 141, 145, 146, 148, 150, 151, 153, 155, 162], "highest_longitudinal_frequency_at_gamma_cm-1": 177, "frequencies_at_zone_boundary_cm-1": {"q = (0, 0, 1/2)": [15, 15, 24, 24, 29, 29, 33, 33, 43, 43, 45, 45, 48, 48, 50, 50, 54, 54, 60, 60, 64, 64, 69, 69, 70, 70, 80, 80, 81, 81, 90, 90, 93, 93, 99, 99, 103, 103, 108, 108, 108, 108, 112, 112, 114, 114, 117, 117, 117, 117, 120, 120, 121, 121, 126, 126, 129, 129, 133, 133, 136, 136, 138, 138, 149, 149, 150, 150, 151, 151, 164, 164], "q = (1/2, 0, 1/2)": [17, 17, 26, 26, 31, 31, 35, 35, 42, 42, 48, 48, 50, 50, 53, 53, 54, 54, 60, 60, 71, 71, 72, 72, 74, 74, 75, 75, 82, 82, 83, 83, 94, 94, 94, 94, 101, 101, 101, 101, 109, 109, 110, 110, 115, 115, 115, 115, 119, 119, 119, 119, 121, 121, 123, 123, 129, 129, 131, 131, 134, 134, 135, 135, 151, 151, 152, 152, 165, 165, 166, 166], "q = (1/2, 0, 0)": [20, 20, 25, 25, 30, 30, 40, 40, 42, 42, 43, 43, 48, 48, 53, 53, 54, 54, 64, 64, 72, 72, 72, 72, 76, 76, 77, 77, 80, 80, 81, 81, 88, 88, 98, 98, 100, 100, 103, 103, 107, 107, 111, 111, 115, 115, 116, 116, 119, 119, 119, 119, 120, 120, 123, 123, 129, 129, 130, 130, 134, 134, 138, 138, 148, 148, 158, 158, 159, 159, 169, 169], "q = (0, 1/2, 1/2)": [42, 42, 47, 47, 50, 50, 52, 52, 56, 56, 58, 58, 60, 60, 62, 62, 64, 64, 67, 67, 71, 71, 74, 74, 76, 76, 78, 78, 80, 80, 92, 92, 94, 94, 102, 102, 106, 106, 112, 112, 115, 115, 115, 115, 116, 116, 117, 117, 123, 123, 126, 126, 127, 127, 128, 128, 128, 128, 130, 130, 133, 133, 136, 136, 136, 136, 148, 148, 150, 150, 152, 152], "q = (0, 1/2, 0)": [42, 42, 49, 49, 51, 51, 52, 52, 54, 54, 56, 56, 58, 58, 64, 64, 64, 64, 68, 68, 70, 70, 73, 73, 75, 75, 78, 78, 79, 79, 90, 90, 102, 102, 102, 102, 103, 103, 112, 112, 112, 112, 116, 116, 117, 117, 120, 120, 122, 122, 126, 126, 126, 126, 128, 128, 129, 129, 130, 130, 134, 134, 136, 136, 136, 136, 148, 148, 149, 149, 152, 152], "q = (1/2, 1/2, 1/2)": [47, 47, 47, 47, 54, 54, 54, 54, 56, 56, 56, 56, 65, 65, 65, 65, 69, 69, 69, 69, 73, 73, 73, 73, 78, 78, 78, 78, 79, 79, 79, 79, 98, 98, 98, 98, 108, 108, 108, 108, 115, 115, 115, 115, 116, 116, 116, 116, 121, 121, 121, 121, 127, 127, 127, 127, 128, 128, 128, 128, 134, 134, 134, 134, 149, 149, 149, 149, 151, 151, 151, 151], "q = (1/2, 1/2, 0)": [48, 48, 48, 48, 51, 51, 51, 51, 60, 60, 60, 60, 63, 63, 63, 63, 67, 67, 67, 67, 74, 74, 74, 74, 78, 78, 78, 78, 79, 79, 79, 79, 99, 99, 99, 99, 107, 107, 107, 107, 114, 114, 114, 114, 117, 117, 117, 117, 121, 121, 121, 121, 126, 126, 126, 126, 128, 128, 128, 128, 134, 134, 134, 134, 149, 149, 149, 149, 151, 151, 151, 151]}, "dispersion_cm-1": {"(ζ, 0, 0)": {"ζ = 0": [0, 0, 0, 20, 29, 35, 37, 40, 42, 45, 46, 46, 50, 50, 51, 51, 53, 55, 56, 63, 64, 66, 66, 70, 71, 72, 74, 78, 80, 83, 86, 88, 90, 94, 99, 100, 101, 105, 105, 107, 109, 110, 113, 113, 114, 115, 117, 117, 117, 117, 121, 121, 121, 121, 122, 127, 129, 133, 133, 134, 135, 138, 138, 141, 145, 146, 147, 150, 153, 155, 162, 177], "ζ = 1/4*": [10, 13, 19, 27, 31, 36, 36, 38, 39, 41, 46, 47, 48, 50, 50, 52, 54, 54, 58, 66, 68, 68, 68, 69, 74, 74, 75, 76, 79, 81, 85, 88, 89, 95, 98, 99, 101, 101, 105, 107, 108, 109, 110, 112, 114, 116, 116, 117, 118, 118, 119, 120, 120, 121, 121, 128, 129, 130, 132, 132, 133, 136, 136, 139, 147, 149, 154, 155, 155, 160, 161, 175], "ζ = 1/2": [20, 20, 25, 25, 30, 30, 40, 40, 42, 42, 43, 43, 48, 48, 53, 53, 54, 54, 64, 64, 72, 72, 72, 72, 76, 76, 77, 77, 80, 80, 81, 81, 88, 88, 98, 98, 100, 100, 103, 103, 107, 107, 111, 111, 115, 115, 116, 116, 119, 119, 119, 119, 120, 120, 123, 123, 129, 129, 130, 130, 134, 134, 138, 138, 148, 148, 158, 158, 159, 159, 169, 169]}, "(0, ζ, 0)": {"ζ = 0": [0, 0, 0, 20, 29, 34, 37, 40, 42, 45, 46, 46, 50, 50, 51, 51, 53, 55, 56, 62, 63, 64, 66, 70, 71, 72, 74, 78, 80, 83, 86, 86, 88, 94, 99, 100, 101, 105, 105, 108, 109, 110, 113, 113, 114, 115, 117, 117, 117, 117, 121, 121, 121, 122, 126, 127, 130, 133, 133, 134, 138, 138, 141, 145, 146, 147, 150, 151, 153, 155, 159, 162], "ζ = 1/4*": [31, 35, 40, 43, 45, 46, 47, 47, 49, 50, 50, 53, 54, 57, 59, 61, 63, 64, 64, 66, 67, 67, 72, 74, 76, 79, 81, 81, 81, 83, 88, 89, 91, 92, 99, 102, 103, 104, 105, 107, 107, 111, 111, 113, 115, 115, 116, 116, 118, 123, 123, 125, 125, 127, 127, 127, 128, 129, 136, 136, 137, 137, 138, 142, 142, 143, 143, 145, 148, 150, 150, 157], "ζ = 1/2": [42, 42, 49, 49, 51, 51, 52, 52, 54, 54, 56, 56, 58, 58, 64, 64, 64, 64, 68, 68, 70, 70, 73, 73, 75, 75, 78, 78, 79, 79, 90, 90, 102, 102, 102, 102, 103, 103, 112, 112, 112, 112, 116, 116, 117, 117, 120, 120, 122, 122, 126, 126, 126, 126, 128, 128, 129, 129, 130, 130, 134, 134, 136, 136, 136, 136, 148, 148, 149, 149, 152, 152]}, "(0, 0, ζ)": {"ζ = 0": [0, 0, 0, 20, 29, 34, 37, 40, 42, 45, 46, 47, 50, 50, 51, 51, 53, 55, 56, 62, 63, 64, 66, 71, 72, 73, 74, 78, 80, 83, 86, 86, 94, 95, 99, 100, 101, 105, 107, 109, 109, 110, 113, 113, 114, 115, 117, 117, 117, 117, 121, 121, 121, 122, 124, 126, 127, 130, 133, 134, 134, 138, 138, 141, 145, 146, 150, 151, 152, 153, 162, 166], "ζ = 1/4*": [8, 12, 15, 20, 29, 33, 33, 42, 42, 44, 45, 46, 47, 49, 50, 52, 53, 54, 54, 63, 63, 65, 68, 68, 70, 72, 78, 78, 82, 82, 86, 89, 92, 96, 99, 100, 101, 105, 107, 108, 109, 110, 112, 112, 114, 115, 117, 117, 117, 117, 120, 121, 121, 121, 126, 126, 128, 130, 133, 133, 135, 137, 138, 140, 146, 148, 150, 151, 151, 153, 162, 165], "ζ = 1/2": [15, 15, 24, 24, 29, 29, 33, 33, 43, 43, 45, 45, 48, 48, 50, 50, 54, 54, 60, 60, 64, 64, 69, 69, 70, 70, 80, 80, 81, 81, 90, 90, 93, 93, 99, 99, 103, 103, 108, 108, 108, 108, 112, 112, 114, 114, 117, 117, 117, 117, 120, 120, 121, 121, 126, 126, 129, 129, 133, 133, 136, 136, 138, 138, 149, 149, 150, 150, 151, 151, 164, 164]}}, "density_of_states": {"bin_width_cm-1": 10, "percent_of_modes": [0, 0, 1, 3, 7, 9, 9, 9, 6, 4, 9, 11, 12, 7, 6, 4, 1, 0]}, "mean_frequency_cm-1": 96, "mean_frequency_by_element_cm-1": {"Ba": 78, "La": 105, "Cu": 96, "Te": 99}, "debye_temperature_of_the_mean_frequency_K": 184, "widest_gap_cm-1": 0, "zero_point_energy_meV_per_atom": 17.8, "vibrational_free_energy_meV_per_atom": {"50 K": 16, "100 K": 8, "200 K": -22, "298 K": -65, "600 K": -241, "1000 K": -534}, "vibrational_entropy_J_per_K_mol_atoms": {"50 K": 8.7, "100 K": 21.1, "200 K": 36.9, "298 K": 46.5, "600 K": 63.8, "1000 K": 76.5}, "isochoric_heat_capacity_J_per_K_mol_atoms": {"50 K": 13.9, "100 K": 21.0, "200 K": 23.9, "298 K": 24.4, "600 K": 24.8, "1000 K": 24.9}, "isochoric_specific_heat_at_298_K_J_per_g_K": 0.203, "mean_on_site_force_constant_N_per_m": {"Ba": 55, "La": 104, "Cu": 39, "Te": 83}, "rms_displacement_along_one_axis_at_298_K_Å": {"Ba": 0.12, "La": 0.104, "Cu": 0.146, "Te": 0.107}, "rms_displacement_along_one_axis_at_0_K_Å": {"Ba": 0.043, "La": 0.038, "Cu": 0.057, "Te": 0.04}, "rms_displacement_by_axis_at_298_K_Å": {"Ba": {"a": 0.139, "b": 0.098, "c": 0.12}, "La": {"a": 0.1, "b": 0.094, "c": 0.116}, "Cu": {"a": 0.138, "b": 0.158, "c": 0.141}, "Te": {"a": 0.111, "b": 0.101, "c": 0.109}}}, "ground_state": {"method": "r²SCAN+rVV10", "program": "dft", "energy_above_hull_meV_per_atom": 0, "magnetic_order": "none"}, "notes_on_the_results": {"notes": ["The zone's boundary is listed only where a wave doubles the cell. The softest mode there has 52% of its kinetic energy on Te, 21% on La and 20% on Ba, and moves the atoms mostly along a.", "The spectrum has no gap wider than 6 cm⁻¹.", "The remaining notes are on the crystal's structure and ground state.", "The ground state's band edges weren't searched for again with spin–orbit coupling, so its gap with that may be too wide."]}, "run_times": {"this_property": ["r²SCAN+rVV10 single point, 99 runs: from 43 s (24 atoms, 96 k-points) to 4.6 min (48 atoms, 48 k-points) on 16 vCPUs, summing to 4.1 h.", "r²SCAN DFPT permittivity and Born charges with their ground state (24 atoms, 40 k-points, further k-points of its own for the field's response): 3.2 min on 16 vCPUs (AMD EPYC).", "phonopy, phonon spectrum and thermal properties from given force constants (24 atoms): 4 s on 4 vCPUs (AMD EPYC).", "phonopy, phonon density of states from given force constants (24 atoms): 2 s on 4 vCPUs (AMD EPYC).", "phonopy, phonon dispersion from given force constants (24 atoms): 2 s on 4 vCPUs (AMD EPYC).", "Together these used 66 vCPU-hours."]}}